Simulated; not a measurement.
{"subject": "Segregation of Cl in place of Mo to the coincidence interface of tetragonal MoSi2(110) with Si-terminated 3C-SiC(111)", "series": ["Guests in place of Mo at the coincidence interface of tetragonal MoSi2(110) with Si-terminated 3C-SiC(111), in which the guest changes", "Cl in place of Mo at the interfaces of MoSi2 (C11b), in which the other material or the faces that meet changes"], "method": "Plane-wave PAW r²SCAN in our DFT code, at a cutoff of 450 eV, with no spin–orbit coupling, zero-point energy or entropy. The periodic cell has 144 sites and one guest for every 0.71 nm² of the interface, 9.0 Å from its images. Its size is fixed, and its second interface, whose atoms are held, is 13.5 Å away across the MoSi2. The learned potential PET-MAD proposed forms at the interface from 41 starts. r²SCAN relaxed 4 of those forms, mostly the likeliest to be lowest. The perfect crystal, in a cell of 81 sites, was searched likewise. Throughout, the perfect crystal included, the guest replaces one Mo atom. It may prefer another sort of site, which isn't compared here. A guest beside a vacancy wasn't tried, and a large one may lie lower there. Nor was it tried on the sites of the SiC or inside that, where it may lie lower. Relaxations ran to 0.015 eV/Å, looser than the program's default, on 6 k-points with a Gaussian smearing of 0.25 eV. Each energy is a single point on 35 k-points, at a smearing of 0.15 eV, with a search for lower electronic states, extrapolated to no smearing. In those the program solves a few k-points and interpolates to the rest, which isn't its default, and the search's trials take a coarser mesh. The other cells' meshes are about as dense. The other methods are such single points on r²SCAN's lowest structures, scaled to their own volume of MoSi2: PBEsol (390 eV, lengths × 0.9978) and RPBE (390 eV, lengths × 1.0101). Neighbours are an element's atoms up to 1.25 times as far as its nearest. A segregation energy is a form's energy less that of the guest's lowest form in the perfect crystal, so a negative one means that the interface binds it. The perfect crystal's lowest form was also relaxed in r²SCAN in a cell of 432 sites. That changes its lowest energy by -0.06 eV in r²SCAN, -0.04 eV in PBEsol and -0.05 eV in RPBE, and the segregation energies count from there. Whether the guest would dissolve or precipitate isn't tested.", "known_errors": "In our tests on 6 cases at interfaces, twice the area moved the lowest segregation energy by 0.04 eV on average (8% of the mean size, and at most 0.11 eV), and the change in the work of separation by 0.07 eV on average (8% of the mean size, and at most 0.18 eV). Harder searches on other potentials found a form over 0.05 eV lower, in the bulk or at the interface, in none of 20 random cases, and on the faces in 4 of 20. None of those tests had a compound wire or SiO2. In MoSi2 and WSi2 a defect's energy can converge slowly with the cell's size. So a weak binding's sign may differ at a lower coverage. ", "lab_check": "Too few measurements could be compared to pass or fail our segregation energies at interfaces. Against the only one, a loosely measured enthalpy at Al's interface with Al₂O₃, r²SCAN bound the guest too weakly, by 57% of the measured size.", "clean_interface": {"method": "r²SCAN", "surface_cells_of_wire_and_partner": [4, 9], "angle_between_their_shortest_lattice_vectors_deg": 0.1, "wire_strain_percent": 0, "partner_principal_strains_percent": [-2.0, -2.3], "wire_thickness_A": 13.5, "partner_thickness_A": 10.5, "wire_atoms_in_a_full_layer": 12, "wire_atoms_added_at_the_interface": 0, "wires_outer_layers": [{"atoms": 12, "spacing_from_the_partners_first_layer_A": 2.42}], "pairs_across_the_interface": {"Mo-C": {"shortest_A": 3.04}, "Mo-Si": {"shortest_A": 2.52, "within_3.18_A": {"pairs_per_nm2": 9.9, "mean_A": 2.78}}, "Si-C": {"shortest_A": 3.09}, "Si-Si": {"shortest_A": 2.34, "within_2.66_A": {"pairs_per_nm2": 2.8, "mean_A": 2.4}}}, "work_of_separation_J_m2": 3.28, "work_of_parting_one_layer_within_the_wire_J_m2": 4.05, "found_by": "learned potentials' searches over translations and the number of the wire's formula units, with the lowest forms relaxed in r²SCAN. The orientation and termination were chosen, and the interface was kept sharp."}, "in_the_perfect_crystal": [{"form": "in place of Mo", "r²SCAN": {"site_without_the_guest": {"neighbours": "10 Si at a mean 2.60 Å and 4 Mo at a mean 3.20 Å", "Voronoi_volume_A3": 13.3}, "guest_off_that_site_A": 0.9, "guest_to_neighbours_A": {"Si": [2.08, 2.46, 2.46, 2.46, 2.46]}, "guest_Voronoi_volume_A3": 14.3, "largest_move_of_the_host_A": 0.36, "guest_Bader_charge_e": -1.06, "guest_Hirshfeld_moment_muB": 0.0}, "PBEsol": {"guest_Hirshfeld_moment_muB": 0.0}, "RPBE": {"guest_Hirshfeld_moment_muB": 0.0}}], "at_the_interface": [{"form": "in place of Mo, 0.6 Å from the plane (the roomiest site)", "such_places_per_nm2": 1.41, "r²SCAN": {"site_without_the_guest": {"neighbours": "11 Si at a mean 2.73 Å, 1 C at a mean 3.04 Å and 2 Mo at a mean 3.26 Å", "Voronoi_volume_A3": 14.5}, "guest_off_that_site_A": 1.03, "guest_to_neighbours_A": {"Si": [2.19, 2.32, 2.41], "C": [2.84, 3.22, 3.27]}, "guest_Voronoi_volume_A3": 16.3, "largest_move_of_the_host_A": 0.48, "guest_Bader_charge_e": -0.95, "guest_Hirshfeld_moment_muB": 0.0, "segregation_energy_eV": -4.19}, "PBEsol": {"guest_Hirshfeld_moment_muB": 0.0}, "RPBE": {"guest_Hirshfeld_moment_muB": 0.0}}, {"form": "in place of Mo, 0.6 Å from the plane", "such_places_per_nm2": 1.41, "r²SCAN": {"site_without_the_guest": {"neighbours": "10 Si at a mean 2.64 Å, 2 Mo at a mean 3.16 Å and 4 C at a mean 3.79 Å", "Voronoi_volume_A3": 13.9}, "guest_off_that_site_A": 1.05, "guest_to_neighbours_A": {"Si": [2.16, 2.39, 2.43], "C": [2.96, 3.04, 3.26]}, "guest_Voronoi_volume_A3": 16.5, "largest_move_of_the_host_A": 0.47, "guest_Bader_charge_e": -0.92, "guest_Hirshfeld_moment_muB": 0.0, "segregation_energy_eV": -4.04}}, {"form": "in place of Mo, 0.5 Å from the plane", "such_places_per_nm2": 1.41, "r²SCAN": {"site_without_the_guest": {"neighbours": "10 Si at a mean 2.64 Å, 2 Mo at a mean 3.17 Å and 3 C at a mean 3.68 Å", "Voronoi_volume_A3": 13.8}, "guest_off_that_site_A": 1.13, "guest_to_neighbours_A": {"Si": [2.11, 2.39, 2.4]}, "guest_Voronoi_volume_A3": 16.6, "largest_move_of_the_host_A": 0.4, "guest_Bader_charge_e": -0.94, "guest_Hirshfeld_moment_muB": 0.0, "segregation_energy_eV": -3.45}}, {"form": "in place of Mo, 0.6 Å from the plane", "such_places_per_nm2": 1.41, "r²SCAN": {"site_without_the_guest": {"neighbours": "9 Si at a mean 2.55 Å and 2 Mo at a mean 3.09 Å", "Voronoi_volume_A3": 13.2}, "guest_off_that_site_A": 0.9, "guest_to_neighbours_A": {"Si": [2.14, 2.44, 2.48]}, "guest_Voronoi_volume_A3": 16.8, "largest_move_of_the_host_A": 0.48, "guest_Bader_charge_e": -0.91, "guest_Hirshfeld_moment_muB": 0.0, "segregation_energy_eV": -2.93}}], "lowest_form": {"segregation_energy_eV": {"r²SCAN": -4.19, "PBEsol": -3.57, "RPBE": -3.7}, "agreement": "The methods agree on the sign. In r²SCAN, PBEsol and RPBE the interface binds the guest. They span 0.62 eV, or 15% of the largest.", "second_code": "On the same structures and the relaxations' k-points, VASP's r²SCAN differs from our DFT code's by +0.001 eV, or 0.0% of the value."}, "cohesion": {"method": "The cell is parted between its two materials by 13 Å of vacuum, with a dipole correction, and relaxed. The change in the work of separation is the guest's energy on the faces less that in its lowest form at the interface (Rice and Wang's measure), so a positive one strengthens it and a negative one embrittles it. This is ideal brittle parting, with no plasticity, and it matters only as far as the guest gathers there. r²SCAN relaxed 3 of the potential's forms on the faces. The two materials stay joined at the cell's second interface.", "lab_check": "This sort missed its lab check, of the sign of a guest's effect on adhesion. With the guest in the lowest form that counted on either face, r²SCAN (in some cases r²SCAN+rVV10) had the right sign in 12 of 13 cases where it lowers a measured adhesion, and in 6 of 11 where it raises one (3 of 11 before we found values on oxides' faces unsound, and stopped counting them). With the guest kept on the wire's face those were 9 of 13 and 9 of 11. Most of the measurements are loose, and a bare face can be far more reactive than a real one.", "doubts": ["Some of these results are doubtful; see the notes after them."], "with_the_guest_on_the_face_of_the_wire": {"form": "1.9 Å beyond the outermost plane of the face of MoSi2, with one Mo site left empty 3.3 Å away", "r²SCAN": {"site_without_the_guest": {"neighbours": "8 Si at a mean 2.59 Å and 2 Mo at a mean 3.15 Å"}, "guest_off_that_site_A": 3.32, "guest_to_neighbours_A": {"Si": [2.33, 2.6], "Mo": [2.77]}, "largest_move_of_the_host_A": 0.3, "guest_Bader_charge_e": -0.69, "guest_Hirshfeld_moment_muB": 0.0, "change_in_work_function_eV": 0.27, "segregation_energy_eV": -6.79}, "PBEsol": {"guest_Hirshfeld_moment_muB": 0.0}, "RPBE": {"guest_Hirshfeld_moment_muB": 0.0}, "change_in_work_of_separation_eV_per_guest": {"r²SCAN": -2.6, "PBEsol": -2.7, "RPBE": -2.72}, "at_this_coverage": {"r²SCAN": {"J_m2": -0.59, "percent_of_the_clean_work": -17.9}}, "agreement": "The methods agree on the sign. In r²SCAN, PBEsol and RPBE it lowers the work of this parting, which isn't the easiest. They span 0.12 eV, or 4% of the largest."}, "with_the_guest_on_the_face_of_the_other_material": {"form": "2.1 Å beyond the outermost plane of the face of SiC, with one Mo site left empty on the other face", "r²SCAN": {"site_without_the_guest": {"neighbours": "8 Si at a mean 2.59 Å and 2 Mo at a mean 3.15 Å"}, "guest_to_neighbours_A": {"Si": [2.08]}, "largest_move_of_the_host_A": 0.06, "guest_Bader_charge_e": -0.8, "guest_Hirshfeld_moment_muB": 0.09, "change_in_work_function_eV": 0.08, "segregation_energy_eV": -8.16}, "PBEsol": {"guest_Hirshfeld_moment_muB": 0.1}, "RPBE": {"guest_Hirshfeld_moment_muB": 0.09}, "change_in_work_of_separation_eV_per_guest": {"r²SCAN": -3.97, "PBEsol": -4.0, "RPBE": -4.05}, "at_this_coverage": {"r²SCAN": {"J_m2": -0.9, "percent_of_the_clean_work": -27.4}}, "agreement": "The methods agree on the sign. In r²SCAN, PBEsol and RPBE it lowers the work of separation of the interface. They span 0.08 eV, or 2% of the largest."}, "notes_on_the_results": {"doubts": ["In r²SCAN, PBEsol and RPBE, on the faces, the cell without the guest is magnetic, and the guest can change its moments."]}}, "structure": {"about": "The lowest form at the interface, relaxed in r²SCAN, in Å, from the guest outwards. The interface is normal to z.", "cell": [[9.035, 0.0, 0.0], [4.496, 7.837, 0.0], [-0.496, 0.055, 24.047]], "atoms": "Cl 0.00 0.00 0.00; Si 0.51 0.14 2.13; Si 1.81 1.36 -0.51; Si 1.63 -1.60 -0.78; C -1.03 -0.70 2.55; Si -0.98 2.68 -0.48; Si -0.92 -2.82 -0.48; Si 0.21 0.47 -2.98; Si -2.52 0.25 1.87; Si -3.03 0.95 -0.46; C 0.53 1.89 2.55; Si -0.97 -2.46 1.91; C 2.03 -0.77 2.44; Si -0.99 2.72 1.89; Si -1.94 -0.80 -2.76; Si -3.16 -1.51 -0.68; Mo 0.24 -2.13 -2.89; Si 1.98 -2.55 1.79; Mo 3.65 -0.15 -0.80; Mo -2.00 1.79 -2.79; Si 2.00 2.80 1.80; Si 3.54 0.13 1.72; Si 2.49 -0.79 -2.95; Mo 1.38 3.71 -0.68; C -2.49 1.94 2.59; Si 0.25 3.07 -2.82; Mo 2.48 1.78 -2.90; C 0.51 -3.31 2.60; Si -0.99 -0.71 4.44; Si 3.84 2.49 -0.73; C 3.55 1.90 2.40; C -3.98 -0.72 2.46; Si 0.53 1.90 4.43; C -2.47 -3.32 2.54; Si 2.05 -0.73 4.36; Si -2.01 -3.44 -2.86; Si -3.95 -2.48 1.83; Si 2.52 -3.43 -2.87; Mo -0.90 -0.16 -5.14; C -0.98 1.04 5.07; C 0.54 -1.57 5.03; Si -2.48 1.92 4.44; Si 1.37 1.15 -5.15; C 2.06 1.02 4.99; Si 1.36 -1.48 -5.16; Mo -4.24 -2.13 -2.90; Si 0.54 -3.32 4.44; Si 4.79 0.49 -2.90; Si -0.90 2.44 -5.11; C -2.48 -1.58 5.05; Si -0.88 -2.77 -5.14; Si 3.56 1.91 4.33; Si -3.97 -0.71 4.37; Si -5.29 -2.73 -0.65; Si -2.46 -3.32 4.42; Si -3.13 1.14 -5.12; Si 5.10 2.84 1.82; Si -3.14 -1.48 -5.12; C 0.52 3.64 5.02; Mo 3.63 -0.17 -5.14; Si 4.78 3.12 -2.88; C -3.99 1.03 5.03; Mo 1.36 3.75 -5.14; C -2.48 3.65 5.06; Si 3.61 2.44 -5.14; C -5.48 -3.34 2.45; Mo 5.87 3.86 -0.62; Si -0.97 1.04 6.96; Si 0.56 -1.57 6.91; C 3.54 3.63 5.04; Si 2.06 1.03 6.88; Si 0.21 0.48 -7.39; Si -2.46 -1.58 6.93; C 0.55 0.17 7.54; C -5.48 -1.58 4.99; Mo 0.24 -2.13 -7.38; Si -2.02 -0.82 -7.40; Si -5.48 -3.33 4.37; Si 0.53 3.64 6.90; Mo -2.04 1.80 -7.35; Si 2.50 -0.82 -7.41; Si -5.38 -2.78 -5.14; C -0.93 -2.44 7.54; Mo 2.48 1.79 -7.38; C -2.47 0.15 7.60; Si 0.24 3.11 -7.40; Si -3.97 1.03 6.94; C -0.96 2.78 7.59; C 2.06 -2.45 7.54; Si -2.47 3.64 6.95; C 2.04 2.77 7.50; C 3.56 0.16 7.53; Si -2.03 -3.44 -7.39; Si 2.49 -3.44 -7.39; Si 3.55 3.64 6.92; Mo 5.88 3.75 -5.11; Si 4.73 0.47 -7.40; Mo -4.28 -2.12 -7.38; C -3.97 -2.45 7.50; Si -5.47 -1.58 6.88; Si 4.75 3.11 -7.39; Si 0.58 0.18 9.41; C 5.05 2.78 7.60; Mo -0.91 -0.17 -9.60; Si -0.90 -2.43 9.43; Si 1.36 1.13 -9.68; Si -2.46 0.16 9.54; Si 1.33 -1.49 -9.71; Si -0.92 2.44 -9.59; Si 2.10 -2.44 9.41; Si -0.95 2.78 9.51; Si 2.06 2.77 9.37; Si 3.57 0.16 9.42; Si -0.89 -2.77 -9.70; Si -3.17 1.14 -9.58; C 2.06 -0.71 9.98; C -0.90 -0.70 10.16; Si -3.18 -1.51 -9.65; Mo 3.60 -0.17 -9.63; C 0.60 1.92 10.09; Mo 1.34 3.75 -9.61; Si -3.95 -2.45 9.37; C -2.46 1.90 10.09; Si 3.56 2.44 -9.64; C 0.60 -3.29 10.16; C -2.42 -3.31 9.92; C 3.50 1.89 10.09; C -4.00 -0.76 10.10; Si 5.07 2.77 9.53; Si -5.41 -2.76 -9.68; Mo 5.85 3.75 -9.60; C -5.42 -3.28 10.09; Si 0.15 0.47 -11.95; Si -2.09 -0.83 -11.81; Mo -2.04 1.80 -11.72; Mo 0.22 -2.13 -11.87; Si 1.99 -0.75 11.87; Si 0.22 3.10 -11.78; Mo 2.45 1.81 -11.90; Si -2.51 -3.36 11.80; Si 2.44 -3.47 -11.95; Si 4.75 0.50 -11.83; Mo -4.29 -2.15 -11.90; Si 4.68 3.06 -11.81"}, "run_times": ["relaxations with the learned potential PET-MAD, which propose the guest's sites, 3 runs (81 to 144 atoms): 62 to 270 s each on 16 vCPUs (Intel Xeon).", "r²SCAN relaxation in our DFT code, 17 runs (81 to 144 atoms): 65 to 3,429 s each on 8 vCPUs (AMD EPYC, AMD EPYC 9755, Intel Xeon).", "r²SCAN single point, with a search for lower electronic states, in our DFT code, 4 runs (81 atoms): 213 to 727 s each on 8 vCPUs (AMD EPYC, Intel Xeon).", "PBEsol stresses of the perfect crystal, for its lattice, in our DFT code (3 atoms): 20 s on 16 vCPUs (AMD EPYC).", "PBEsol single point, with a search for lower electronic states, in our DFT code, 4 runs (81 atoms): 126 to 206 s each on 8 vCPUs (AMD EPYC, Intel Xeon).", "RPBE stresses of the perfect crystal, for its lattice, in our DFT code (3 atoms): 19 s on 16 vCPUs (AMD EPYC).", "RPBE single point, with a search for lower electronic states, in our DFT code, 4 runs (81 atoms): 143 to 214 s each on 8 vCPUs (AMD EPYC, Intel Xeon).", "r²SCAN single point, with a search for lower electronic states, in our DFT code, 7 runs (144 atoms): 356 to 4,345 s each on 16 vCPUs (AMD EPYC, Intel Xeon).", "PBEsol single point, with a search for lower electronic states, in our DFT code, 4 runs (144 atoms): 129 to 1,874 s each on 16 vCPUs (AMD EPYC, Intel Xeon).", "RPBE single point, with a search for lower electronic states, in our DFT code, 4 runs (144 atoms): 171 to 1,601 s each on 16 vCPUs (AMD EPYC, Intel Xeon).", "r²SCAN single point, with a search for lower electronic states, in our DFT code (144 atoms): 88 s on one H200.", "PBEsol single point, with a search for lower electronic states, in our DFT code (144 atoms): 44 s on one H200.", "RPBE single point, with a search for lower electronic states, in our DFT code (144 atoms): 50 s on one H200.", "rev-vdW-DF2 stresses of the perfect crystal, for its lattice, in our DFT code (3 atoms): 36 s on 16 vCPUs (Intel Xeon).", "rev-vdW-DF2 single point, with a search for lower electronic states, in our DFT code, 2 runs (81 atoms): 119 to 146 s each on 8 vCPUs (AMD EPYC).", "r²SCAN relaxation in our DFT code (432 atoms): 18 s on one H100.", "r²SCAN single point, with a search for lower electronic states, in our DFT code, 2 runs (432 atoms): 69 to 89 s each on one H100.", "PBEsol single point, with a search for lower electronic states, in our DFT code, 2 runs (432 atoms): 23 to 34 s each on one H100.", "RPBE single point, with a search for lower electronic states, in our DFT code, 2 runs (432 atoms): 29 to 35 s each on one H100.", "rev-vdW-DF2 single point, with a search for lower electronic states, in our DFT code, 2 runs (432 atoms): 34 to 37 s each on one H100."]}